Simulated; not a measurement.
{"formula": "LiNbO3", "space_group": "R3c", "property": "a dopant's or impurity's charge states, levels and formation energy", "of": {"defect": "interstitial Zn"}, "series": ["Guests between the atoms in LiNbO3 (R3c)", "Zn between the atoms in different crystals"], "results": {"r²SCAN": {"method": {"name": "r²SCAN supercell at one k-point, searched from several starting structures in PBEsol, corrected for its size, and set against HSE06's band edges, with the energies of the states that are stable or nearly so from a larger supercell of 190 atoms", "program": "VASP 6.6.1 for the supercells and the alignment of the band edges, and our DFT code for the host's permittivities, gap in HSE06 and competing phases, with our own scripts for the search, the relaxations and the size correction", "known_error": "As it's run here, against 10 measured levels of interstitials (all in Si or Ge), this method was 0.08 eV off on average, or 7% of the gap (18% at worst), where guessing mid-gap is 27% off. Any that it didn't find in the gap (2) count as at its edge. That passed our mark. The tests of the method as it's run here weren't blind: the calculation, and our rules for which values count, were refined after results on those cases had been seen, though nothing was fitted to them. Formation energies were checked only for 8 interstitial 3d metals in Si, and were 0.43 eV (16%) from measured ones on average, and mostly too low.", "formation_energies": "They are VASP's, all lowered by 0.08 eV, which is our DFT code's difference from it on single points at a charge of +2, each with its own elements. That is because VASP's PAW files here are lighter."}, "values": {"host_band_gap_in_HSE06_eV": 5.03, "stable_charges": [2, 1, 0], "further_charges_may_be_stable": true, "transition_levels": [{"charges": "+2/+1", "rests_on": "the carrier's orbital in the distorted cell without it, which avoids self-interaction", "above_valence_band_eV": 4.42, "below_conduction_band_eV": 0.61, "kind": "electron localised at the defect"}, {"charges": "+1/0", "above_valence_band_eV": null, "below_conduction_band_eV": null}], "formation_energy_with_fermi_level_at_valence_band_top_eV": {"+2": -6.53, "+1": -2.11, "0": null}, "formation_energy_with_fermi_level_in_mid_gap_eV": -1.5, "growth_for_these_energies": {"favours_the_defect": "most", "chemical_potentials_from_elements_at_0_K_eV": {"Zn": 0.0}, "in_equilibrium_with": ["elemental Zn"]}, "unpaired_electrons": {"+2": 0, "+1": 1}, "capture_of_a_carrier": {"charge_before": 1, "captures": "hole", "zero_phonon_line_eV": 4.42, "relaxation_energy_eV": 0.68, "mean_phonon_energy_meV": 79, "huang_rhys_factor": 8.5, "classical_barrier_to_nonradiative_capture_eV": 5.15, "emission_peak_if_radiative_eV": 3.74, "emission_width_at_300_K_eV": 0.57}}, "bader_charges": {"method": "Bader's partition of r²SCAN's density in our DFT code, on VASP's structures and spins, in units of e. They are usually much smaller than formal charges.", "by_the_cell's_charge": {"+2": {"guest": 1.39, "nearest_neighbours": [{"element": "O", "count": 6, "mean_charge": -1.27, "in_the_perfect_crystal": -1.26}]}}}, "second_code": {"method": "Our DFT code repeated the stable states in r²SCAN as single points on VASP's structures and spins, with its own PAW files and its own energies of the elements. It then searched each for a lower electronic state, with the spin free and the atoms held. The structures, the band edges, any change in a larger supercell and any hydrogen-like estimate are taken from the first calculation, so those aren't checked. For a localised carrier only the closed shell at its structure was repeated, since its energy is taken from that.", "levels_above_valence_band": {"(+2/+1)": {"VASP_eV": 4.42, "dft_eV": 4.51, "difference_as_percent_of_the_gap": 1.8}}, "formation_energy_from_the_elements_in_mid_gap": {"VASP_eV": -1.41, "dft_eV": -1.5, "difference_as_percent": -5.9}, "search_by_charge": {"+2": "It found no state more than 0.05 eV lower."}}}, "HSE06": {"method": {"name": "HSE06 supercell at one k-point, with the atoms relaxed from where r²SCAN left them after a search in PBEsol, and corrected for its size, with r²SCAN's changes of energy in a larger supercell of 190 atoms", "program": "Our DFT code, after the semilocal runs in VASP 6.6.1, with our own scripts for the search, the relaxations and the size correction", "known_error": "As it's run here, against 9 measured levels of interstitials (all in Si or Ge), this method was 0.13 eV off on average, or 12% of the gap (28% at worst), where guessing mid-gap is 26% off. Any that it didn't find in the gap (2) count as at its edge. That missed our pass mark, since it lacked over a fifth of the levels. It gave no value for 1 more. The tests of the method as it's run here weren't blind: the calculation, and our rules for which values count, were refined after results on those cases had been seen, though nothing was fitted to them."}, "values": {"host_band_gap_eV": 5.13, "stable_charges": [2, 1, 0], "further_charges_may_be_stable": true, "transition_levels": [{"charges": "+2/+1", "above_valence_band_eV": 4.56, "below_conduction_band_eV": 0.57}, {"charges": "+1/0", "above_valence_band_eV": null, "below_conduction_band_eV": null}]}}, "DD-RSH-CAM": {"method": {"name": "DD-RSH-CAM supercell at one k-point, with the atoms relaxed from where r²SCAN left them after a search in PBEsol, and corrected for its size, with r²SCAN's changes of energy in a larger supercell of 190 atoms", "program": "Our DFT code, after the semilocal runs in VASP 6.6.1, with our own scripts for the search, the relaxations and the size correction", "known_error": "As it's run here, against 9 measured levels of interstitials (all in Si or Ge), this method was 0.23 eV off on average, or 20% of the gap (54% at worst), and mostly too high, where guessing mid-gap is 26% off. Any that it didn't find in the gap (2) count as at its edge. That missed our pass mark, since it lacked over a fifth of the levels. It gave no value for 1 more. The tests of the method as it's run here weren't blind: the calculation, and our rules for which values count, were refined after results on those cases had been seen, though nothing was fitted to them."}, "values": {"host_band_gap_eV": 6.19, "stable_charges": [2, 1, 0], "further_charges_may_be_stable": true, "transition_levels": [{"charges": "+2/+1", "above_valence_band_eV": 5.26, "below_conduction_band_eV": 0.94}, {"charges": "+1/0", "above_valence_band_eV": null, "below_conduction_band_eV": null}], "capture_of_a_carrier": {"charge_before": 1, "captures": "hole", "zero_phonon_line_eV": 5.26, "relaxation_energy_eV": 1.02, "mean_phonon_energy_meV": 87, "huang_rhys_factor": 11.7, "classical_barrier_to_nonradiative_capture_eV": 4.38, "emission_peak_if_radiative_eV": 4.23, "emission_width_at_300_K_eV": 0.73}}}}, "formation_energy_from_the_elements_in_mid_gap": {"about": "The guest comes from its element at 0 K, and any atom that it replaces returns to its own, so no compound limits their chemical potentials. The Fermi level is in the middle of HSE06's gap, and each method has its own lowest charge there. The elements have r²SCAN's structures and magnetic orders in each method, but for weak moments and moves worth under 0.05 eV, and any change that r²SCAN found in a larger supercell is added in each. Unless it's noted otherwise, the r²SCAN and rev-vdW-DF2 values are VASP's, shifted by our DFT code's difference from it on single points in r²SCAN. The HSE06 value comes from the same code and supercells as its levels, with no dispersion forces. The rev-vdW-DF2 value comes from single points in VASP on r²SCAN's structures and spins, at each charge within 0.5 eV of the lowest in r²SCAN. HSE06's and rev-vdW-DF2's formation energies haven't been checked against measurements.", "r²SCAN": {"program": "VASP, shifted towards our DFT code", "charge": 2, "energy_eV": -1.5}, "HSE06": {"program": "our DFT code", "charge": 2, "energy_eV": -1.43, "by_charge_with_fermi_level_at_valence_band_top_eV": {"+2": -6.56, "+1": -2.0}}, "rev-vdW-DF2": {"program": "VASP, shifted towards our DFT code", "charge": 2, "energy_eV": -1.15}, "agreement": {"on_the_sign": "they agree", "spread_eV": 0.35, "spread_as_percent_of_the_mean_size": 26}}, "explaining_quantities": {"about": "These are for the first supercell, and the charges that came out stable, except those whose energy is only an estimate. Each functional relaxes from the last one's structure, and stops once it's predicted to gain under 8 meV more (16 in r²SCAN, after its first step), so distances may be a few hundredths of an Å off its own minimum, or still the last one's. One k-point can split bonds that should be equal, by as much as 6% for a soft centre in a narrow gap, and so a splitting of that size doesn't show a real distortion. A guest's move off its site may be false too. Orbitals are Kohn–Sham ones at the supercell's one k-point, which misses the band edges, and count from that functional's own valence-band top with no correction for the cell's charge, so they aren't transition levels. The nearest atoms needn't all be bonded.", "host_band_edges_on_r²SCAN's_structure_with_the_mean_potentials_aligned": {"r²SCAN": {"valence_band_top_eV": 0.0, "conduction_band_bottom_eV": 3.94}, "HSE06": {"valence_band_top_eV": -0.71, "conduction_band_bottom_eV": 4.32}}, "host_static_permittivity_in_r²SCAN_principal_values": [24.3, 39.6, 39.6], "r²SCAN": {"moments_and_shares": "within VASP's atomic spheres", "by_charge": {"+2": {"nearest_atoms_Å": {"O": [1.97, 1.98, 1.98, 2.25, 2.34, 2.36]}, "largest_move_of_a_host_atom_Å": 3.03, "the_cell's_moment_μB": 0, "highest_filled_orbital": {"eV": 0.06, "percent_on_the_guest": 13}, "lowest_empty_orbital": {"eV": 3.78, "percent_on_the_guest": 0}}, "+1": {"nearest_atoms_Å": {"O": [1.99, 2.0, 2.01, 2.16, 2.29, 2.34]}, "largest_move_of_a_host_atom_Å": 3.04, "percent_of_the_trapped_carrier_on_the_guest": 0}}}, "HSE06": {"moments_and_shares": "Hirshfeld's and Voronoi's, in our DFT code", "by_charge": {"+2": {"nearest_atoms_Å": {"O": [2.0, 2.01, 2.01, 2.25, 2.31, 2.33]}, "largest_move_of_a_host_atom_Å": 3.04, "the_cell's_moment_μB": 0, "highest_filled_orbital": {"eV": 0.01, "percent_on_the_guest": 5}, "lowest_empty_orbital": {"eV": 5.09, "percent_on_the_guest": 0}}, "+1": {"nearest_atoms_Å": {"O": [2.0, 2.01, 2.02, 2.28, 2.33, 2.34]}, "largest_move_of_a_host_atom_Å": 3.06, "the_cell's_moment_μB": 1, "moment_on_the_guest_μB": 0.0, "highest_filled_orbital": {"eV": 4.21, "percent_on_the_guest": 0}, "lowest_empty_orbital": {"eV": 5.0, "percent_on_the_guest": 0}}}}, "DD-RSH-CAM": {"moments_and_shares": "Hirshfeld's and Voronoi's, in our DFT code", "by_charge": {"+2": {"nearest_atoms_Å": {"O": [2.02, 2.03, 2.03, 2.23, 2.27, 2.3]}, "largest_move_of_a_host_atom_Å": 3.04, "the_cell's_moment_μB": 0, "highest_filled_orbital": {"eV": -0.03, "percent_on_the_guest": 2}, "lowest_empty_orbital": {"eV": 6.16, "percent_on_the_guest": 0}}, "+1": {"nearest_atoms_Å": {"O": [2.03, 2.04, 2.05, 2.14, 2.26, 2.31]}, "largest_move_of_a_host_atom_Å": 3.05, "the_cell's_moment_μB": 1, "moment_on_the_guest_μB": 0.0, "highest_filled_orbital": {"eV": 4.08, "percent_on_the_guest": 0}, "lowest_empty_orbital": {"eV": 6.15, "percent_on_the_guest": 0}}}}}, "structure": {"host": {"relaxed_in": "r²SCAN", "relaxed_by": "our DFT code", "cell": {"a": 5.138, "c": 13.884}, "sites": [["Li", "6a", 0, 0, 0], ["Nb", "6a", 0, 0, 0.2181], ["O", "18b", 0.0448, 0.3435, 0.2812]], "starting_structure": "a measured one from the Crystallography Open Database"}, "defect_in_r²SCAN": {"supercell_vectors_Å": [[-5.138, -8.899, 0.0], [-10.275, 0.0, 0.0], [-5.138, -2.966, -9.256]], "the_16_nearest_atoms_from_the_guest_by_charge_Å": {"+2": [["O", 0.84, -1.68, -0.61], ["O", -1.89, 0.0, -0.58], ["O", 0.92, 1.65, -0.61], ["O", 1.51, 0.12, 1.67], ["O", -0.71, -1.44, 1.7], ["O", -0.91, 1.37, 1.69], ["Li", -0.07, 2.94, 0.8], ["Nb", 2.57, 1.51, 0.83], ["Nb", -0.04, -3.03, 0.86], ["Nb", -0.04, 0.0, 3.15], ["Nb", -2.66, 1.49, 0.83], ["O", 3.19, 0.04, -0.58], ["O", -1.64, 2.74, -0.59], ["O", 1.61, -0.2, -2.89], ["Nb", 2.57, -1.51, -1.48], ["O", -1.61, -2.88, -0.58]], "+1": [["O", 0.8, -1.68, -0.7], ["O", 0.9, 1.65, -0.67], ["O", -1.9, 0.0, -0.65], ["O", 1.42, 0.13, 1.62], ["O", -0.74, -1.45, 1.61], ["O", -0.95, 1.39, 1.63], ["Li", -0.07, 2.95, 0.74], ["Nb", -0.02, 0.0, 3.07], ["Nb", 2.59, 1.52, 0.71], ["Nb", -0.06, -3.04, 0.78], ["Nb", -2.69, 1.49, 0.76], ["O", 3.15, 0.0, -0.63], ["O", -1.66, 2.74, -0.66], ["Nb", 2.54, -1.53, -1.57], ["O", 1.59, -0.2, -2.97], ["O", -1.64, -2.89, -0.66]]}}}, "notes": {"on all the methods": ["Charges from +2 to 0 were calculated, in a supercell of 80 atoms whose images lie 10.3 Å apart. There, at one mean-value k-point, away from Γ, VASP relaxed 37 defect structures with PBEsol, and then, with r²SCAN, the best at each charge that the defect held. A relaxation stops, often at its first step in the second functional, once it is predicted to gain under 4 meV more in the first or 8 meV in the second (16 after its first step), and that gain is counted. One that runs out of steps may have up to 50 meV left. The size correction (after Kumagai and Oba) uses a static permittivity of 24 to 40 by axis. Of the structures in PBEsol, 24 began from random places, at charges of +2 and +1, and one of these came to no usable end. Where PBEsol left other forms near the best there, the lowest few were relaxed in r²SCAN too. That stage, with its finds carried to nearby charges, lowered the first supercell's own state by 0.61 eV at +2 and 0.43 eV at +1.", "Only its likeliest places and some random ones were calculated, so a lower one may have been missed.", "A guest that takes a host atom's site, and leaves that atom between the others, can count as this defect too, but the search often misses such forms. The values aren't compared with those of the two as separate defects, which may cost less.", "At a charge of +2 and +1 it has in effect taken one Li's site in the first supercell, so the atom without a site is the host's.", "Only the nearest neighbours are listed, so longer bonds may be left out.", "Every value leaves out spin–orbit coupling, which in r²SCAN narrows the host's gap by 0.04 eV (1%).", "The host was relaxed with its symmetry kept. On a coarser k-mesh that both codes took, VASP's gap with the supercell's PAW files differs from our DFT code's in HSE06 by −0.108 eV (−2.2%), and in DD-RSH-CAM by −0.125 eV (−2.1%). The conduction-band bottom is set by our DFT code's gap, so depths below it from VASP's cells would change by as much against VASP's own.", "DD-RSH-CAM's share of exact exchange comes from the electronic permittivity in r²SCAN, and wasn't made self-consistent. Fitted to the screening in the random-phase approximation on r²SCAN's bands, its inverse range is 1.40 Å⁻¹.", "The search can still miss a lower structure. In 91 settled defects of a random sample, twelve further random starting structures at each charge that they held lowered the least energy at some Fermi level by over 0.1 eV in 11, in r²SCAN's first supercell. The median of those falls was 0.4 eV (17% of the gap), and the largest 1.9 eV. Counting unstable charges too, 27 of 424 states fell by over 0.1 eV. This record's values include no such further random structures.", "At a charge of +1, the stage with random starts replaced the search's earlier state, for a gain of under 0.5 eV. That earlier state didn't go on to any larger supercell or hybrid, where it could be the lower. ", "To scale any error here, 0.1 eV is 2% of this crystal's gap in HSE06. The tests and other runs of ours that the methods' notes cite mostly used earlier builds of the programs."], "on r²SCAN": ["Aligned by the mean electrostatic potential, HSE06's valence-band top lies 0.71 eV below r²SCAN's, and its conduction-band bottom 0.38 eV above r²SCAN's, whose gap is 3.94 eV with the supercell's settings. Unless it is said below, a deep level stays put while those edges move, so its depth changes by that edge's shift.", "With r²SCAN, VASP also relaxed the states that are stable or nearly so in a larger supercell, of 190 atoms whose images lie 13.7 Å apart, and corrected them likewise. That changed their energies by +0.05 eV at +2 and +0.04 eV at +1 with the electron trapped. The results include those changes, while the structures are the first cell's. Any other charge takes the change of the nearest one that was repeated without a trapped carrier. Counting from the valence-band top, the first cell alone gave (+2/+1) at 4.42 eV; (+1/0) not settled.", "At the level (+2/+1) the electron is localised on a single Nb (one with 6 O neighbours). Its energy is taken from the orbital that it fills, in the distorted cell with that orbital empty, since r²SCAN would spread it out, and moves with the conduction-band bottom from r²SCAN to HSE06. The level (+1/0) isn't given: a further electron may well be held like the one before it, but this method can't show how deeply. It isn't known whether the defect can turn negative.", "At a charge of +2, it has 6 O at 1.97 to 2.36 Å, and one Li atom has moved 3.0 Å away from it. At a charge of +1 the defect has the localised electron. 50% of its orbital is on one Nb, with 26% in all on three more Nb nearby. The first Nb's 6 bonds to O, of 1.88 to 2.19 Å, change by between −0.03 and +0.10 Å.", "At a charge of +1 the defect can capture a hole from the valence-band top, which frees 4.42 eV. The atoms then move, by 1.6 amu^½ Å in mass-weighted distance, and give 0.68 eV to phonons, so the emission peaks at 3.74 eV. That relaxation includes its change of +0.09 eV from the first supercell to the larger one in r²SCAN. Of the first supercell's 0.59 eV, 0.30 eV is the correction for the cell's size, mostly for the ions' polarisation beyond it. The motion and its forces are only those within the cell. By the forces that set off that motion, the phonons' mean energy is 79 meV, and so the Huang–Rhys factor is 8.5. That makes the band 0.55 eV wide at half its height in the cold, and 0.57 eV at 300 K. The two states' parabolas cross 5.2 eV up, which is the classical barrier to capture without light. Any error in HSE06's gap passes into these energies. Stiff modes rule the phonons' mean energy, so the Huang–Rhys factor is a lower bound. The hole is taken from its band's edge, though by this method it first traps itself in this crystal, by 0.74 eV, which would lower the zero-phonon line by as much. In our tests of an earlier version of this method in GaN, emission peaks were 0.15 to 0.9 eV too low, or 4 to 26% of its gap.", "By this method an electron also traps itself in the perfect crystal, by 0.37 eV, so no more than the rest of its depth binds it to the defect.", "These numbers aren't settled, and are only for information. With the Fermi level at the valence-band top, the formation energy came out at 2.91 eV or less at a charge of 0. A bound isn't a run's energy, but that of the next charge with a weakly bound carrier added.", "With the Fermi level less than 3.26 eV above the valence-band top its energy is below zero, so it would form until it had pushed the Fermi level back.", "In such a compound of Nb, HSE06's gap may be too wide as well as too narrow, and the levels' depths err with it. The edges' error also passes into the formation energies of charged states, and of those with a shallow or localised carrier.", "The chemical potentials rest on energies at 0 K in r²SCAN, by our DFT code, of the elements, the host and any competing phases, each relaxed within its symmetry and searched for lower magnetic states in small cells. Those phases were picked from lists of known and predicted crystals by earlier calculations and learned potentials' estimates, so one may have been missed. Unmeasured cells that seem to be only the host with a little of the guest weren't counted."], "on HSE06": ["Our DFT code then relaxed the perfect cell and three of the defect's structures in HSE06, on the same lattice. The perfect cell's atoms moved by up to 0.06 Å, which gained 0.96 eV, and the defect's structures were given the same moves beforehand. The valence-band top and the gap of 5.13 eV are HSE06's by our DFT code for the crystal's own cell, whose atoms were relaxed likewise, but on a k-mesh and with its symmetry kept. That widened the gap by 0.10 eV.", "At each structure's end our DFT code searched for a lower electronic state, with the net spin free. The atoms were held in that search, so it can miss a state that is lower only once they have moved. For the states that count it found none more than 0.03 eV lower.", "With r²SCAN, VASP also relaxed the states that are stable or nearly so in a larger supercell, of 190 atoms whose images lie 13.7 Å apart, and corrected them likewise. That changed their energies by +0.05 eV at +2 and +0.04 eV at +1. HSE06 wasn't run in that cell, and its energies at those charges are given the same changes. Any other charge takes the change of the nearest one that was repeated without a trapped carrier. Where its own electron is spread and not trapped, that state takes the change of the one without it.", "It isn't known whether the defect can turn negative.", "Counting from the valence-band top, the study from r²SCAN's energies, in HSE06's gap of 5.03 eV on r²SCAN's structure, has (+2/+1) at 4.42 eV; (+1/0) not settled. That study's energy at a charge of +1 isn't plain r²SCAN's, whose self-interaction tends to spread a carrier. The trapped electron's energy is taken from its orbital, as calculated in the same structure without that carrier.", "At a charge of +2, it has 6 O at 2.00 to 2.33 Å, and one Li atom has moved 3.0 Å away from it. At a charge of +1, with one unpaired electron and 78% of the atoms' spin on six Nb, it has 6 O at 2.00 to 2.34 Å, and one Li atom has moved 3.1 Å away from it.", "The defect's own relaxation in HSE06 gained 0.03 eV at +2 and 0.22 eV at +1. With self-interaction taken out, the study in r²SCAN traps an electron 0.61 eV from the conduction-band bottom, at a charge of +1. Methods can differ by half an eV or more on such a carrier, even on one structure.", "Of that relaxation, 0.22 eV is the correction for the cell's size, mostly for the ions' polarisation beyond it. The motion and its forces are only those within the cell. By the forces that set off that motion, the phonons' mean energy is 48 meV, and so the Huang–Rhys factor is 11. That makes the band 0.37 eV wide at half its height in the cold, and 0.43 eV at 300 K. The two states' parabolas cross 8.1 eV up, which is the classical barrier to capture without light. Any error in HSE06's gap passes into these energies. Stiff modes rule the phonons' mean energy, so the Huang–Rhys factor is a lower bound. This hybrid's light, as it's calculated here, wasn't checked against measurement.", "In such a compound of Nb, HSE06's gap may be too wide as well as too narrow, and the levels' depths err with it."], "on DD-RSH-CAM": ["Our DFT code then relaxed the perfect cell and three of the defect's structures in DD-RSH-CAM, on the same lattice. The perfect cell's atoms moved by up to 0.08 Å, which gained 1.75 eV, and the defect's structures were given the same moves beforehand. The valence-band top and the gap of 6.19 eV are DD-RSH-CAM's by our DFT code for the crystal's own cell, whose atoms were relaxed likewise, but on a k-mesh and with its symmetry kept. That widened the gap by 0.16 eV. DD-RSH-CAM's share of exact exchange falls from 100% at short range to 20% at long range, which is the inverse of the crystal's electronic permittivity, and is half way between at 0.3 Å. Where a band edge is made of d levels whose shell isn't full, DD-RSH-CAM's gap can be far too wide: by 1 to 3 eV in the monoxides from MnO to NiO (Liu et al., 2020, J. Phys.: Condens. Matter 32, 015502). In our tests it is 0.7 eV too wide in TiO₂, whose shell is empty, and in LiCoO₂, whose cobalt has no moment, it is 6.5 eV where HSE06 gives 4.2.", "At each structure's end our DFT code searched for a lower electronic state, with the net spin free. The atoms were held in that search, so it can miss a state that is lower only once they have moved. For the states that count it found none more than 0.03 eV lower.", "With r²SCAN, VASP also relaxed the states that are stable or nearly so in a larger supercell, of 190 atoms whose images lie 13.7 Å apart, and corrected them likewise. That changed their energies by +0.05 eV at +2 and +0.04 eV at +1. DD-RSH-CAM wasn't run in that cell, and its energies at those charges are given the same changes. Any other charge takes the change of the nearest one that was repeated without a trapped carrier. Where its own electron is spread and not trapped, that state takes the change of the one without it.", "As the Fermi level rises through the gap, the defect's charge goes from +2 to +1, then 0. (+2/+1) lies 5.26 eV above the valence-band top and 0.94 eV below the conduction-band bottom. (+1/0) isn't settled: at a charge of 0, a further electron may well be held like the one before it, but this method can't show by how much. It isn't known whether the defect can turn negative.", "Counting from the valence-band top, the study from r²SCAN's energies, in HSE06's gap of 5.0 eV, has (+2/+1) at 4.42 eV; (+1/0) not settled. That puts (+2/+1) 0.61 eV below HSE06's conduction-band bottom. That study's energy at a charge of +1 isn't plain r²SCAN's, whose self-interaction tends to spread a carrier. The trapped electron's energy is taken from its orbital, as calculated in the same structure without that carrier.", "At a charge of +2, it has 6 O at 2.02 to 2.30 Å, and one Li atom has moved 3.0 Å away from it. At a charge of +1, with one unpaired electron and 69% of the atoms' spin on one Nb, it has 6 O at 2.03 to 2.31 Å, and one Li atom has moved 3.1 Å away from it.", "The defect's own relaxation in DD-RSH-CAM gained 0.08 eV at +2 and 0.14 eV at +1. With self-interaction taken out, the study in r²SCAN traps an electron 0.61 eV from the conduction-band bottom, at a charge of +1. Methods can differ by half an eV or more on such a carrier, even on one structure.", "At a charge of +1 the defect can capture a hole from the valence-band top, which frees 5.26 eV. The atoms then move, by 1.8 amu^½ Å in mass-weighted distance, and give 1.02 eV to phonons, so the emission peaks at 4.23 eV. Of that relaxation, 0.33 eV is the correction for the cell's size, mostly for the ions' polarisation beyond it. The motion and its forces are only those within the cell. By the forces that set off that motion, the phonons' mean energy is 87 meV, and so the Huang–Rhys factor is 12. That makes the band 0.70 eV wide at half its height in the cold, and 0.73 eV at 300 K. The two states' parabolas cross 4.4 eV up, which is the classical barrier to capture without light. Any error in DD-RSH-CAM's gap passes into these energies. Stiff modes rule the phonons' mean energy, so the Huang–Rhys factor is a lower bound. This hybrid's light, as it's calculated here, wasn't checked against measurement."]}, "run_times": ["HSE06 single point, with a search for lower states, in our DFT code, 2 runs (80 to 81 atoms): 110 to 359 s each on 8 vCPUs (AMD EPYC).", "HSE06 relaxation, with a search for lower states, in our DFT code, 5 runs (80 to 81 atoms): 281 to 3,307 s each on 8 vCPUs (AMD EPYC, Intel Xeon).", "HSE06 band edges of the host in our DFT code (10 atoms): 14 s on 16 vCPUs (AMD EPYC).", "HSE06 relaxation of the host's own cell in our DFT code (10 atoms): 31 s on 8 vCPUs (AMD EPYC).", "HSE06 band edges of the host in our DFT code (10 atoms): 104 s on 8 vCPUs (Intel Xeon).", "DD-RSH-CAM single point, with a search for lower states, in our DFT code, 2 runs (80 to 81 atoms): 287 to 384 s each on 8 vCPUs (AMD EPYC, Intel Xeon).", "DD-RSH-CAM relaxation, with a search for lower states, in our DFT code, 4 runs (80 to 81 atoms): 386 to 7,440 s each on 8 vCPUs (AMD EPYC, Intel Xeon).", "DD-RSH-CAM band edges of the host in our DFT code (10 atoms): 30 s on 16 vCPUs (AMD EPYC).", "DD-RSH-CAM relaxation of the host's own cell in our DFT code (10 atoms): 57 s on 8 vCPUs (AMD EPYC).", "DD-RSH-CAM band edges of the host in our DFT code (10 atoms): 84 s on 8 vCPUs (Intel Xeon).", "HSE06 single point of a reference in our DFT code (2 atoms): 28 s on 8 vCPUs (AMD EPYC).", "r²SCAN single point, with a search for lower states, in our DFT code, 3 runs (80 to 81 atoms): 29 to 89 s each on 8 vCPUs (AMD EPYC).", "r²SCAN single point of a reference in our DFT code (2 atoms): 6 s on 8 vCPUs (AMD EPYC)."]}